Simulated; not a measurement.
{"title": "Diffusion of Nb through CsCl-type RuSi, by Ru vacancies", "series": ["Guests in CsCl-type RuSi, on the Ru site", "Nb in silicides, on a metal's site"], "method": "Plane-wave PAW DFT in our DFT code, in a neutral periodic cell of the ideal crystal, of fixed size, at 0 K, with no zero-point energy or spin–orbit coupling. The learned potential PET-OMat-S 1.0 proposed starting structures, and gives none of the values. r²SCAN relaxed them with quicker settings: a 2×2×2 k-mesh, a smearing of 0.2 eV, coarser grids, larger cores for a host's late metals, and plane waves that fade out around 390 eV. r²SCAN's energies are single points at those structures, on a 6×6×6 mesh (interpolated from a coarser one) with that cutoff at 450 eV and a search for lower electronic and magnetic states, and are extrapolated from a smearing of 0.1 eV to none. PBEsol, RPBE and optB86b-vdW gave single points on the coarse mesh, with spin only where r²SCAN has moments and with those structures stretched to each one's own lattice, and take r²SCAN's correction for the mesh.", "search": "The potential found 8 forms and tried 45 paths between them. r²SCAN then made 8 relaxations, screened the saddles that could matter by single points, and made 2 climbing-image elastic bands, from bent starts. No saddle's vibrations were calculated. The search allows one vacancy, within 5.3 Å of the guest, and at most one host atom on a wrong site, so it leaves out clusters of vacancies. This is diffusion through the perfect lattice, while in a real film grain boundaries are often much faster.", "definitions": "The migration barrier is the highest saddle of the lowest path found on which the guest can travel without end, over the defect's lowest form. The pair has to travel as a whole, so the vacancy must also get round the guest, or leave it and come back. A binding energy is positive where the two attract. The activation energies are the highest saddle over the lone guest on its site, with and without the cost of making the vacancy, and hold at low temperature while few guests are paired. But where a vacancy costs less than the binding energy, most guests on these sites are paired in equilibrium, so the one with equilibrium vacancies counts from the pair, and equals the migration barrier. Clusters aren't allowed for. A guest that prefers another sort of site has to pay that difference too. A removed host atom goes to a reservoir at either of two limits. Each is where the host meets that pure element (hexagonal close-packed Ru; diamond-cubic Si) or, if that comes first, where the other element's vacancies cost nothing. Each method has its own limits, which are named as in r²SCAN. These are outer bounds, which ignore antisites, the host's other compounds and any that the guest would form. A relaxation volume is by how much the defect would swell a free crystal, and directions are on the conventional cell's three axes.", "known_errors": "Against measurements, the main method's activation energies with equilibrium vacancies, taken at a pure element's chemical potential or midway between the two and not at these records' narrower limits, were 51% off on average (2.25 eV, and at worst 101% too high, for Mo in MoSi₂) for 10 cases in TiC, ZrC, NbC, NiAl, MoSi₂, TiSi₂, CoSi₂ and TiN, and 9 were too high. That misses our mark for the values. The other functionals erred alike. The cell's size and the search's limits explain a part. The rest, which wasn't tested, is probably that real samples are off stoichiometry, and diffuse by clusters of defects or along boundaries. So diffusion in a real film may be many decades faster. The barrier wasn't checked apart from the other terms. In tests, a final mesh 1.6 times as dense moved 9 barriers by 0.01 eV on average (0.4% of their size, and 0.03 eV at most), and 21 vacancies' formation energies by 0.03 eV on average (1.4% of their size, and 0.13 eV at most). Cells of twice the size moved 14 barriers by 0.09 eV on average (3.0% of their size, and 0.39 eV at most), and 12 vacancies' formation energies by 0.07 eV on average (2.3% of their size, and 0.29 eV at most). VASP in our DFT code's place moved 7 barriers by 0.01 eV on average (0.3% of their size, and 0.02 eV at most), and 4 vacancies' formation energies by 0.01 eV on average (0.3% of their size, and 0.02 eV at most). The search can miss a lower path or form. Of 53 routes that a test searched again, twice as hard and with other potentials, 4 ended with a saddle or a resting form over 0.1 eV lower, and 2 with one that much higher, by up to 23% of the barrier. Binding energies are less sure in proportion. The denser mesh moved 7 of them by 0.03 eV on average (9% of their size, and 0.06 eV at most), and the larger cells moved 10 by 0.04 eV (10%, and 0.14 eV at most).", "doubts": ["Some of these results are doubtful; see the notes after them."], "host": {"name": "CsCl-type RuSi", "structure": "CsCl type", "space_group": "Pm-3m (221)", "r²SCAN lattice constants, Å": [2.914, 2.914, 2.914], "r²SCAN bulk modulus, GPa": 279, "supercell": "108 sites, at least 12.36 Å from their images", "formation energy, eV per atom": {"r²SCAN": -0.65, "PBEsol": -0.71, "RPBE": -0.6, "optB86b-vdW": -0.59}, "r²SCAN mean Bader charges, e": {"Ru": -0.78, "Si": 0.78}, "r²SCAN chemical potentials, in eV from the pure elements'": {"Si-rich": {"Ru": -1.3, "Si": 0.0}}}, "values": {"migration barrier, eV": {"r²SCAN": 3.35, "PBEsol": 3.34, "RPBE": 3.02, "optB86b-vdW": 3.17}, "vacancy's formation energy, eV": {"against pure Ru": {"r²SCAN": 1.98, "PBEsol": 2.03, "RPBE": 1.86, "optB86b-vdW": 1.89}, "Ru-rich (where Si vacancies cost nothing)": {"PBEsol": 1.52, "RPBE": 1.13, "optB86b-vdW": 1.31}, "Si-rich": {"r²SCAN": 0.68, "PBEsol": 0.6, "RPBE": 0.66, "optB86b-vdW": 0.71}}, "activation energy with equilibrium vacancies, eV": {"Ru-rich (where Si vacancies cost nothing)": {"r²SCAN": 4.38, "PBEsol": 4.93, "RPBE": 4.21, "optB86b-vdW": 4.54}, "Si-rich": {"r²SCAN": 4.11, "PBEsol": 4.01, "RPBE": 3.74, "optB86b-vdW": 3.94}}, "binding energy of the lowest pair, eV": {"r²SCAN": -0.08, "PBEsol": -0.07, "RPBE": -0.06, "optB86b-vdW": -0.06}, "activation energy at a fixed concentration of vacancies, eV": {"r²SCAN": 3.43, "PBEsol": 3.41, "RPBE": 3.08, "optB86b-vdW": 3.23}, "r²SCAN binding energy of a pair 5.05 Å apart, partly with the quicker settings, eV": -0.22, "the path's highest hop that moves the guest": {"in which": "the guest moves 3.0 Å", "its top over the lowest pair, eV": {"r²SCAN": 2.29, "PBEsol": 2.32, "RPBE": 2.11, "optB86b-vdW": 2.24}}, "directions": "That barrier is for travel in all three dimensions."}, "rates": {"about": "Each is log₁₀ of a rate in s⁻¹, as ν exp(−E/kT) with that functional's energy. ν is 4.1 THz, the frequency in a sine-shaped well of the limiting hop's r²SCAN height, length and mass. That leaves out the entropy and the number of equivalent hops, which can add two or more decades, and an error of 0.1 eV is 0.75 decades at 400 °C.", "one pair's passages over the highest saddle": {"100 °C": {"r²SCAN": -32.6, "PBEsol": -32.4, "RPBE": -28.2, "optB86b-vdW": -30.2}, "400 °C": {"r²SCAN": -12.5, "PBEsol": -12.4, "RPBE": -10.0, "optB86b-vdW": -11.1}, "800 °C": {"r²SCAN": -3.1, "PBEsol": -3.1, "RPBE": -1.6, "optB86b-vdW": -2.3}}}, "the lowest form, in r²SCAN": {"form": "The guest is on a site of Ru, 0.08 Å from its centre. Empty site: Ru (4.0 Å from the guest).", "guest's nearest atoms' distances, Å": {"Si": [2.55, 2.55, 2.55, 2.55, 2.56, 2.56, 2.6, 2.6], "Ru": [2.96, 2.97, 3.0, 3.0, 3.03, 3.04]}, "guest's Bader charge, e": 0.7, "guest's Bader volume, Å³": 12.8, "guest's moment, μB": 0.0, "relaxation volume, Å³": 0.1, "atoms around the guest (x y z from it, Å)": "Si 1.51 1.40 1.49; Si 1.51 -1.40 1.49; Si -1.53 1.49 1.40; Si -1.53 -1.49 1.40; Si 1.42 1.49 -1.53; Si 1.42 -1.49 -1.53; Si -1.52 1.46 -1.52; Si -1.52 -1.46 -1.52; Ru -0.06 0.00 2.96; Ru 2.97 0.00 -0.07; Ru -0.06 3.00 -0.07; Ru -0.06 -3.00 -0.07; Ru -3.03 0.00 -0.07; Ru -0.06 0.00 -3.04"}, "the highest saddle, in r²SCAN": {"on a hop in which": "an atom of Ru moves 2.95 Å", "that atom's nearest atoms' distances, Å": {"Si": [2.28, 2.28, 2.34, 2.34]}, "guest's nearest atoms' distances, Å": {"Si": [2.52, 2.52, 2.52, 2.52, 2.59, 2.59, 2.61, 2.61], "Ru": [2.98, 3.01, 3.02, 3.02, 3.06, 3.17]}, "guest's Bader charge, e": 0.66, "guest's Bader volume, Å³": 13.0, "guest's moment, μB": 0.0, "relaxation volume, Å³": 7.7, "atoms around the guest (x y z from it, Å)": "Si -1.51 -1.44 1.41; Si -1.52 1.44 1.40; Si 1.48 -1.66 1.18; Si 1.48 1.66 1.18; Si -1.47 1.46 -1.56; Si -1.47 -1.46 -1.56; Si 1.45 1.48 -1.58; Si 1.45 -1.48 -1.58; Ru 2.98 0.00 -0.07; Ru -3.01 0.00 -0.12; Ru 0.00 3.02 -0.13; Ru 0.00 -3.02 -0.13; Ru -0.01 0.00 -3.06; Ru 1.44 0.00 2.82"}, "path": {"about": "Energies here are r²SCAN's with the quicker settings, over form A, which is the lowest with the final ones. These hops can be repeated without end, and each round advances the guest by 1.68 Å along [1 -1 -1] on average.", "forms": {"A": {"energy, eV": 0.0, "form": "The guest is on a site of Ru, 0.08 Å from its centre. Empty site: Ru (4.0 Å from the guest)."}, "B": {"energy, eV": 0.37, "form": "The guest is on a site of Ru, 0.05 Å from its centre. Empty site: Ru (3.0 Å from the guest)."}}, "hops": [{"from": "A", "to": "B", "in which": "an atom of Ru moves 2.95 Å", "top, eV": 3.04}, {"from": "B", "to": "B", "in which": "the guest moves 3.0 Å", "top, eV": 2.16}, {"from": "B", "to": "A", "in which": "an atom of Ru moves 2.95 Å", "top, eV": 3.04}]}, "notes_on_the_results": {"doubts": ["In r²SCAN the guest and a vacancy on the Ru sites still repel by 0.22 eV when 5.05 Å apart. If that comes from the cell's size, that site's solution, binding and activation energies are off by up to as much.", "A host atom's hop limits the path, and atoms can take wrong sites well under its top. Cycles with two host atoms on wrong sites weren't tried, so the barrier is an upper bound."]}, "run_times": ["r²SCAN relaxation of the perfect supercell, in our DFT code (108 atoms): 90 s on 16 vCPUs (Intel Xeon).", "r²SCAN single points at the full cutoff, on the fine mesh with a search for lower electronic states, and on the coarse mesh, in our DFT code, 6 runs (107 to 108 atoms): 42 to 54 s each on one H100.", "single points in PBEsol, RPBE, optB86b-vdW, in our DFT code, 4 runs (107 to 108 atoms): 10 to 33 s each on one H100.", "relaxations of a reference crystal or molecule in each functional, in our DFT code, 8 runs (1 to 8 atoms): 4 to 13 s each on 8 vCPUs (AMD EPYC).", "a search for forms and paths with the learned potential PET-OMat-S 1.0, which only proposes structures (107 atoms): 425 s on 8 vCPUs (Intel Xeon).", "a stretch of the search for the lowest path, which is many r²SCAN relaxations and elastic bands, in our DFT code (107 atoms): 94 s on one H100.", "a search for single sites' forms with the learned potential PET-OMat-S 1.0, which only proposes structures, 2 runs (107 to 108 atoms): 59 to 286 s each on 4 vCPUs (AMD EPYC, Intel Xeon).", "r²SCAN relaxations of one site, in our DFT code, 2 runs (107 to 108 atoms): 37 to 109 s each on 8 vCPUs (AMD EPYC, AMD EPYC 9755)."]}